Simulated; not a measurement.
{"formula": "CdS", "space_group": "P6_3mc", "property": "point defect", "of": {"defect": "In on Cd's site"}, "method": {"name": "r²SCAN+rVV10 supercell at one k-point, searched from several starting structures in PBEsol, corrected for its size, and set against HSE06's band edges, with the energies of the states that are stable or nearly so from a larger supercell of 96 atoms", "program": "VASP 6.6.1, with our DFT code for the band edges and the permittivity, and pydefect 0.10.1 for the correction", "known_error": "Twenty donors' levels were 0.15 eV from measured ones on average, but the seven deeper than 0.1 eV were 0.4 off and the worst 1.4; formation energies were 0.5 eV off for Schottky and Frenkel pairs, nearly all in halides, and a like calculation of neutral oxygen vacancies was 0.8 eV off; those tests had no larger supercell."}, "notes": ["Charges from +1 to −1 were calculated, in a supercell of 48 atoms whose images lie 10.7 Å apart. There, at one mean-value k-point, away from Γ, VASP relaxed nine defect structures with PBEsol, and then, with r²SCAN+rVV10, the best at each charge that the defect held. A relaxation stops, often at its first step in the second functional, once it is predicted to gain under 4 meV more in the first or 8 meV in the second, and that gain is counted. One that runs out of steps may have up to 50 meV left. The size correction (after Kumagai and Oba) uses a static permittivity of 8.5 to 9.1 by axis.", "A DX centre isn't ruled out, since the search has missed that deep state of charge −1 in other such donors. Only the nearest neighbours are listed, so longer bonds may be left out.", "The remaining notes are on the crystal's structure and ground state.", "The gap in r²SCAN+rVV10 is typically 20 to 30% too narrow, by our tests."], "caution": "Some of these results are doubtful; see the notes after them.", "values": {"host_band_gap_eV": 2.23, "stable_charges": [1, 0], "further_charges_may_be_stable": true, "transition_levels": [{"charges": "+1/0", "above_valence_band_eV": 2.2, "below_conduction_band_eV": 0.03, "kind": "shallow donor"}], "formation_energy_with_fermi_level_at_valence_band_top_eV": {"+1": -1.66, "0": 0.54}, "formation_energy_with_fermi_level_in_mid_gap_eV": -0.54, "growth_for_these_energies": {"favours_the_defect": "most", "chemical_potentials_from_elements_at_0_K_eV": {"In": 0.0, "Cd": -0.16}, "in_equilibrium_with": ["solid InS from the Materials Project"]}}, "measured": ["Measured on CdS (P63mc): defect level below the conduction band 0.03 eV (for In, donor, Cd site).", "Measured on CdS (P63mc): defect level below the conduction band 33.8 meV (for In, donor).", "Measured on CdS (P63mc): defect level below the conduction band 33.8 meV (for In, donor, Cd site).", "Measured on CdS (P63mc): defect level below the conduction band 33.8 meV, or 0.0338 eV (for In, donor).", "Measured on CdS (P63mc): defect level below the conduction band 27 meV (for In, donor, from fit to carrier concentration versus temperature, temperature-dependent Hall effect).", "Measured on CdS (P63mc): defect level below the conduction band 34 meV (for In, donor, cation site)."], "structure": {"cell": {"a": 4.145, "c": 6.733}, "sites": [["Cd", "2b", "1/3", "2/3", 0], ["S", "2b", "1/3", "2/3", 0.377]], "relaxed_in": "r²SCAN+rVV10", "starting_structure": "a measured one from the Crystallography Open Database"}, "ground_state": {"method": "r²SCAN+rVV10", "program": "our DFT code", "energy_above_hull_meV_per_atom": 0, "magnetic_order": "none"}, "notes_on_the_results": {"notes": ["Aligned by the mean electrostatic potential, HSE06's valence-band top lies 0.37 eV below r²SCAN+rVV10's, and its conduction-band bottom 0.26 eV above r²SCAN+rVV10's, whose gap is 1.60 eV with the supercell's settings. Unless it is said below, a deep level stays put while those edges move, so its depth changes by that edge's shift.", "With r²SCAN+rVV10, VASP also relaxed the states that are stable or nearly so in a larger supercell, of 96 atoms whose images lie 13.5 Å apart, and corrected them likewise. That changed their energies by 0.00 eV at +1. The results include those changes, while the structures and any other state's energy are the first cell's. Counting from the valence-band top, the first cell alone gave (+1/0) shallow, about 0.03 eV from the conduction-band bottom by a hydrogen-like model.", "The level (+1/0) is shallow: no deeper state of its electron was found by a search that began in PBEsol, and a hydrogen-like model with a calculated band mass of 0.17 free-electron masses binds it by roughly 0.03 eV.", "At a charge of +1, it has 4 S at 2.46 Å, where Cd had 4 S at 2.53 Å.", "With the Fermi level at the valence-band top, the formation energy is 4.29 eV at a charge of −1. By these runs that charge is never stable, and in a larger cell the defect may not keep it.", "With the Fermi level less than 1.66 eV above the valence-band top its energy is below zero, so it would form until it had pushed the Fermi level back."]}, "run_times": {"this_property": ["Our DFT code, r²SCAN single point, 2 runs (4 atoms): 6 s (144 k-points) and 8 s (486 k-points) on 4 vCPUs (AMD EPYC).", "Our DFT code, r²SCAN single point with band energies, 3 runs (4 atoms): from 5 s (144 k-points, bands at 3 k-points) to 6 s (245 k-points, bands at 4 k-points) on 4 vCPUs (AMD EPYC), summing to 17 s.", "Our DFT code, HSE06 single point (4 atoms, 144 k-points): 10 s on 16 vCPUs (AMD EPYC).", "Our DFT code, r²SCAN DFPT Γ-point phonons, permittivity and Born charges with their ground state (4 atoms, 196 k-points, 600-point k-mesh for the density and further k-points of its own for the field's response): 61 s on 4 vCPUs (AMD EPYC).", "pydefect, finite-size charge corrections, 13 runs: 2 to 3 s each on 4 vCPUs (Intel Xeon), summing to 29 s.", "Its runs, timed or not, include those on the perfect crystal, and any on an element, but not those behind its hull of competing phases."]}}